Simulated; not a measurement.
{"formula": "Pt3Ag3Au", "space_group": "P6_3/m", "property": "plasma frequency and Fermi velocity", "method": {"name": "r²SCAN", "program": "The DFT code and BoltzTraP2 26.3.1", "known_error": "In our tests on 28 metals, its plasma frequencies missed the measured ones by 13% in the median and were mostly too high, most of all in the magnets Fe and FeSn, at 1.7 and 2.6 times the measured."}, "notes": ["BoltzTraP2 interpolated the bands from 15760 irreducible k-points. The sums over the Fermi surface are at 300 K, without spin–orbit coupling. The plasma frequency is Drude's, unscreened. All electrons are taken to have one mean free path λ, which isn't calculated. Correlations that make electrons heavier are left out."], "values": {"plasma_frequency_eV": 4.34, "rms_fermi_velocity_1e5_m_per_s": 5.42, "resistivity_times_mean_free_path_1e-16_ohm_m2": 15.3, "lowest_plasma_frequency_eV": 3.93, "highest_plasma_frequency_eV": 5.05, "resistivity_times_mean_free_path_along_best_axis_1e-16_ohm_m2": 10.4, "resistivity_times_mean_free_path_along_worst_axis_1e-16_ohm_m2": 20.0}, "structure": {"cell": {"a": 7.532, "c": 4.657}, "sites": [["Pt", "6h", 0.0461, 0.2309, 0.25], ["Ag", "6h", 0.4726, 0.3791, 0.25], ["Au", "2c", "1/3", "2/3", 0.25]], "relaxed_in": "r²SCAN", "starting_structure": "a calculated one from the Alexandria database"}, "ground_state": {"method": "r²SCAN", "program": "dft", "energy_above_hull_meV_per_atom": 68, "magnetic_order": "none"}, "notes_on_the_results": {"notes": ["The plasma frequency is 3.93 eV in the ab plane and 5.05 along c, with a root mean square of 4.34. On their own k-mesh, these sums have 0.40 states per eV and atom at the Fermi level.", "The resistivity times λ is 20.0 × 10⁻¹⁶ Ω m² in the ab plane and 10.4 along c, with a harmonic mean of 15.3."]}, "run_times": {"this_property": ["r²SCAN single point with band energies, 42 runs (14 atoms, 243 k-points): from 20 s (bands at 48 k-points) to 1.8 min (bands at 320 k-points) on 16 vCPUs, summing to 36 min.", "BoltzTraP2, band interpolation and Boltzmann transport, 5 runs (14 atoms, 8 bands): from 9 s (48 irreducible k-points) to 33 s (1,960 irreducible k-points) on 4 vCPUs (AMD EPYC), summing to 78 s.", "BoltzTraP2, band interpolation and Boltzmann transport, 2 runs (14 atoms, 8 bands): 1.9 min (5,432 irreducible k-points) and 19 min (15,760 irreducible k-points) on 32 vCPUs (Intel Xeon).", "Together these used 21 vCPU-hours."]}}